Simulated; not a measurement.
{"formula": "TlYSiS4", "space_group": "P2_1/m", "property": "orbital make-up of the electronic states", "method": {"name": "r²SCAN+rVV10, with Löwdin's projections of the states", "program": "our DFT code", "known_error": "In our tests on 61 crystals, our DFT code and VASP agreed within 0.05 eV on a centre and 1 point on a share nine times in ten, but another choice of orbitals often changes a share by 10 to 60% of itself, and typically moves a centre by 0.1 eV, or by 0.3 for an early metal's d and 0.7 for a metal's p."}, "notes": ["Our DFT code projects the states on free atoms' orbitals, made orthogonal by Löwdin's method, and our own script averages over energy, so counts and shares are approximate.", "A shell's centre is the mean energy of the middle 80% of its filled states, over all its element's atoms, and its marks are the means around their 10% and 90% points. Its count includes its share of the bonds, so a formally empty shell has one too.", "Energies are from the valence-band top, and states are counted down to −17 eV. A shell may have gaps between its marks, so its centre is a mean and needn't be a level. Weight in a distant band can pull a mark far out, and the centre too.", "The shares of the highest filled and the lowest empty state are means over any states that are degenerate with them. Those within 0.3 eV can differ, since a flatter band nearby can outweigh that state.", "The rest of the states lies in shells that aren't named, such as most elements' outer s, or in no orbital, as between the atoms. Most metals' empty p shells aren't projected on, so their neighbours' counts and shares take in part of that weight.", "The d shell of Y is wide enough to take in part of the neighbours' states, so its weight in the filled states can be too high.", "These states are calculated without spin–orbit coupling, which would split Tl 6p.", "The remaining notes are on the crystal's structure and ground state.", "The gap in r²SCAN+rVV10 is typically 20 to 30% too narrow, by our tests.", "With spin–orbit coupling a gap in r²SCAN+rVV10 is usually too narrow, so it needn't be nearer the real one than the gap without."], "caution": "The crystal's structure or ground state is in some doubt; see the notes after the results.", "values": {"filled_shells": {"Tl 6s": {"electrons_per_atom": 1.9, "centre_eV": -3.67, "lower_mark_eV": -5.4, "upper_mark_eV": -0.8}, "Tl 6p": {"electrons_per_atom": 0.8, "centre_eV": null, "lower_mark_eV": null, "upper_mark_eV": -1.1}, "Y 4d": {"electrons_per_atom": 1.7, "centre_eV": null, "lower_mark_eV": null, "upper_mark_eV": -0.8}, "Si 3p": {"electrons_per_atom": 2.2, "centre_eV": null, "lower_mark_eV": null, "upper_mark_eV": -2.8}, "S 3p": {"electrons_per_atom": 4.7, "centre_eV": -2.08, "lower_mark_eV": -4.9, "upper_mark_eV": -0.6}}, "shares_within_0.3_eV_of_the_valence_band_top_percent": {"S 3p": 89, "Tl 6s": 6, "Y 4d": 2, "Tl 6p": 1, "the rest": 2}, "shares_within_0.3_eV_of_the_conduction_band_bottom_percent": {"Y 4d": 45, "Tl 6p": 20, "S 3p": 9, "Si 3p": 3, "the rest": 23}, "shares_of_the_highest_filled_state_percent": {"S 3p": 98, "the rest": 2}, "shares_of_the_lowest_empty_state_percent": {"Y 4d": 57, "S 3p": 15, "Tl 6p": 4, "Si 3p": 2, "the rest": 22}}, "structure": {"cell": {"a": 6.346, "b": 6.502, "c": 8.579, "beta": 108.21}, "sites": [["Tl", "2e", 0.2413, 0.25, 0.4347], ["Y", "2e", 0.2679, 0.25, 0.9468], ["Si", "2e", 0.7175, 0.25, 0.8224], ["S", "2e", 0.9189, 0.25, 0.0716], ["S", "2e", 0.9105, 0.25, 0.6636], ["S", "4f", 0.5045, 0.0032, 0.2143]], "relaxed_in": "r²SCAN+rVV10", "starting_structure": "a calculated one from the Alexandria database"}, "ground_state": {"method": "r²SCAN+rVV10", "program": "our DFT code", "energy_above_hull_meV_per_atom": 5, "magnetic_order": "none"}, "notes_on_the_results": {"notes": ["Part of Tl 6p lies far down, among the s bands, which pull its lower mark down to −12.8 eV, and can pull its centre too, which comes out at −4.33 eV, so neither is given as a value.", "Part of Y 4d lies far down, among the s bands, which pull its lower mark down to −11.7 eV, and can pull its centre too, which comes out at −3.25 eV, so neither is given as a value.", "Part of Si 3p lies far down, among the s bands, which pull its lower mark down to −12.2 eV, and can pull its centre too, which comes out at −6.73 eV, so neither is given as a value.", "The remaining notes are on the crystal's structure and ground state.", "The crystal lies 5 meV per atom above another structure of this formula, one built by analogy with a form of CsDySiS₄, in space group P2_12_12_1."]}, "run_times": {"this_property": ["Our DFT code, r²SCAN+rVV10 single point with density of states (14 atoms, 48 k-points, 567-point k-mesh for the density of states): 48 s on 16 vCPUs (Intel Xeon)."]}}